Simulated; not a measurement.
{"material": "amorphous Nd₁O₁.₀₉N₀.₂₇ on GaN", "family": "amorphous insulators on GaN and silicon carbide", "design": {"channel": "GaN", "host": "Nd", "guest": null, "share": 0.4, "nitrogen": 0.2}, "what": "one periodic stack of amorphous Nd₁O₁.₀₉N₀.₂₇ and GaN(0001), with two interfaces", "formula": "Ga120Nd41H18N133O51", "method": "Quenched from the melt with the learned potential PET-MAD, and partly relaxed in r²SCAN (our DFT code) with the channel's inner planes held. The barriers use this stack's line-up, HSE06 edges for the channel, and dielectric-dependent PBE0 edges for the vibrating glass. The channel is two mirrored halves, whose backs are capped with hydrogen and face each other across a gap.", "check_against_measurements": {"summary": "Barriers for holes were compared with 18 photoemission values from three groups, mostly of simple oxides on GaN. A change of insulator within one group's values was 0.63 eV off, against 1.03 eV for predicting no change, but among the metal oxides alone it was hardly better than predicting no change. Barriers for electrons failed the same check (1.6 eV off, no better than no change), and oxynitrides, the interface's own dipole and the other properties are unchecked.", "properties": {"barrier for holes": {"bar": "missed, with an error in a change of 0.63 eV, where 0.5 was allowed and predicting no change gives 1.03", "least_change_taken_as_resolved": "0.65 eV"}}, "failed": {"barrier for electrons": "an error in a change of 1.63 eV, against a bar of 0.50 and 1.60 for predicting no change"}}, "known_limit": "Against 12 measured cases on GaN and SiC, ten of this method's conduction edges were within about 0.8 eV, as often high as low. MgO's was about 3 eV too low, and that of an oxide of Al and Ti 1.5 eV too high. So a change in the barrier for electrons between insulators was no better than predicting none. Where our DFT code holds a lanthanide's 4f shell in the core, it uses pslibrary's PAW files with an added f projector. That projector was set by agreement with VASP, so a repeat in VASP isn't wholly independent.", "caveats": ["The learned potential treated Nd as La. DFT has Nd with its 4f shell in the core, so the edges leave out any 4f levels.", "By our own rule, a cell is partly crystallised if its cations' strongest Bragg peak is over half a perfect crystal's. Glassy ones have 0.15 to 0.4 of it, and some lie between.", "The hybrid's gaps of these glasses can miss those of real films by about 2 eV either way. Silica's is 9.9 eV against a measured 8.9 (Afanas'ev and Stesmans, 2000), and MgO's barriers on GaN are 2.3 eV for holes and 0.1 for electrons, against a measured 1.2 and 2.8 (Supardan and colleagues, 2019)."], "caution": "Some of these results are doubtful; see the notes after them.", "quench_ps": 13.8, "partly_crystallised": false, "strongest_bragg_peak_of_the_cations": 0.313, "barriers_ev": {"electrons": 0.488, "holes": -0.279}, "r2scan_gap_at_one_k_point_ev": 1.834, "largest_force_left_ev_angstrom": 0.726, "structure_from_learned_potential": {"lattice_angstrom": [[9.567, 5.524, 0.0], [-9.567, 5.524, 0.0], [0.0, 0.0, 49.966]], "sites_fractional": [["Ga", 0.0161, 0.5112, 0.566], ["Ga", 0.1738, 0.8589, 0.5615], ["Ga", 0.003, 0.0204, 0.5598], ["Ga", 0.1504, 0.3122, 0.558], ["Ga", 0.34, 0.6643, 0.5627], ["Ga", 0.3223, 0.144, 0.5622], ["Ga", 0.4802, 0.4733, 0.564], ["Ga", 0.6715, 0.8352, 0.5621], ["Ga", 0.5035, 0.9976, 0.5618], ["Ga", 0.6791, 0.3289, 0.5635], ["Ga", 0.8308, 0.6687, 0.5633], ["Ga", 0.8608, 0.1713, 0.559], ["N", 0.1762, 0.6826, 0.5513], ["N", 0.3461, 0.9998, 0.5458], ["N", 0.176, 0.1647, 0.5454], ["N", 0.3233, 0.4899, 0.5493], ["N", 0.5036, 0.8307, 0.5494], ["N", 0.5017, 0.3179, 0.5509], ["N", 0.6556, 0.6556, 0.5514], ["N", 0.83, 0.9941, 0.5458], ["N", 0.6796, 0.1629, 0.5504], ["N", 0.8406, 0.5043, 0.5515], ["N", 0.9962, 0.84, 0.5501], ["N", 0.0049, 0.3477, 0.5464], ["Ga", 0.168, 0.6688, 0.511], ["Ga", 0.3349, 0.0001, 0.5082], ["Ga", 0.1684, 0.1663, 0.5076], ["Ga", 0.3327, 0.4994, 0.5098], ["Ga", 0.5004, 0.8332, 0.51], ["Ga", 0.5001, 0.3306, 0.5108], ["Ga", 0.6648, 0.6649, 0.5109], ["Ga", 0.8321, 0.9985, 0.508], ["Ga", 0.6678, 0.1659, 0.5102], ["Ga", 0.835, 0.5005, 0.511], ["Ga", 0.9992, 0.8338, 0.51], ["Ga", 0.0004, 0.3363, 0.5083], ["N", 0.0, 0.5, 0.4967], ["N", 0.1667, 0.8333, 0.4967], ["N", 0.0, 0.0, 0.4967], ["N", 0.1667, 0.3333, 0.4967], ["N", 0.3333, 0.6667, 0.4967], ["N", 0.3333, 0.1667, 0.4967], ["N", 0.5, 0.5, 0.4967], ["N", 0.6667, 0.8333, 0.4967], ["N", 0.5, 0.0, 0.4967], ["N", 0.6667, 0.3333, 0.4967], ["N", 0.8333, 0.6667, 0.4967], ["N", 0.8333, 0.1667, 0.4967], ["Ga", 0.0, 0.5, 0.4576], ["Ga", 0.1667, 0.8333, 0.4576], ["Ga", 0.0, 0.0, 0.4576], ["Ga", 0.1667, 0.3333, 0.4576], ["Ga", 0.3333, 0.6667, 0.4576], ["Ga", 0.3333, 0.1667, 0.4576], ["Ga", 0.5, 0.5, 0.4576], ["Ga", 0.6667, 0.8333, 0.4576], ["Ga", 0.5, 0.0, 0.4576], ["Ga", 0.6667, 0.3333, 0.4576], ["Ga", 0.8333, 0.6667, 0.4576], ["Ga", 0.8333, 0.1667, 0.4576], ["N", 0.1667, 0.6667, 0.4448], ["N", 0.3333, 1.0, 0.4448], ["N", 0.1667, 0.1667, 0.4448], ["N", 0.3333, 0.5, 0.4448], ["N", 0.5, 0.8333, 0.4448], ["N", 0.5, 0.3333, 0.4448], ["N", 0.6667, 0.6667, 0.4448], ["N", 0.8333, 1.0, 0.4448], ["N", 0.6667, 0.1667, 0.4448], ["N", 0.8333, 0.5, 0.4448], ["N", 0.0, 0.8333, 0.4448], ["N", 1.0, 0.3333, 0.4448], ["Ga", 0.1667, 0.6667, 0.4056], ["Ga", 0.3333, 1.0, 0.4056], ["Ga", 0.1667, 0.1667, 0.4056], ["Ga", 0.3333, 0.5, 0.4056], ["Ga", 0.5, 0.8333, 0.4056], ["Ga", 0.5, 0.3333, 0.4056], ["Ga", 0.6667, 0.6667, 0.4056], ["Ga", 0.8333, 1.0, 0.4056], ["Ga", 0.6667, 0.1667, 0.4056], ["Ga", 0.8333, 0.5, 0.4056], ["Ga", 0.0, 0.8333, 0.4056], ["Ga", 1.0, 0.3333, 0.4056], ["N", 0.0, 0.5, 0.3928], ["N", 0.1667, 0.8333, 0.3928], ["N", 0.0, 0.0, 0.3928], ["N", 0.1667, 0.3333, 0.3928], ["N", 0.3333, 0.6667, 0.3928], ["N", 0.3333, 0.1667, 0.3928], ["N", 0.5, 0.5, 0.3928], ["N", 0.6667, 0.8333, 0.3928], ["N", 0.5, 0.0, 0.3928], ["N", 0.6667, 0.3333, 0.3928], ["N", 0.8333, 0.6667, 0.3928], ["N", 0.8333, 0.1667, 0.3928], ["Ga", 0.0, 0.5, 0.3536], ["Ga", 0.1667, 0.8333, 0.3536], ["Ga", 0.0, 0.0, 0.3536], ["Ga", 0.1667, 0.3333, 0.3536], ["Ga", 0.3333, 0.6667, 0.3536], ["Ga", 0.3333, 0.1667, 0.3536], ["Ga", 0.5, 0.5, 0.3536], ["Ga", 0.6667, 0.8333, 0.3536], ["Ga", 0.5, 0.0, 0.3536], ["Ga", 0.6667, 0.3333, 0.3536], ["Ga", 0.8333, 0.6667, 0.3536], ["Ga", 0.8333, 0.1667, 0.3536], ["N", 0.1667, 0.6667, 0.3408], ["N", 0.3333, 1.0, 0.3408], ["N", 0.1667, 0.1667, 0.3408], ["N", 0.3333, 0.5, 0.3408], ["N", 0.5, 0.8333, 0.3408], ["N", 0.5, 0.3333, 0.3408], ["N", 0.6667, 0.6667, 0.3408], ["N", 0.8333, 1.0, 0.3408], ["N", 0.6667, 0.1667, 0.3408], ["N", 0.8333, 0.5, 0.3408], ["N", 0.0, 0.8333, 0.3408], ["N", 1.0, 0.3333, 0.3408], ["H", 0.3333, 1.0, 0.3204], ["H", 0.1667, 0.1667, 0.3204], ["H", 0.3333, 0.5, 0.3204], ["H", 0.5, 0.8333, 0.3204], ["H", 0.6667, 0.6667, 0.3204], ["H", 0.6667, 0.1667, 0.3204], ["H", 0.8333, 0.5, 0.3204], ["H", 0.0, 0.8333, 0.3204], ["H", 1.0, 0.3333, 0.3204], ["Ga", 0.999, 0.4974, 0.0004], ["Ga", 0.1681, 0.8362, 0.998], ["Ga", 0.0037, 0.0063, 0.9977], ["Ga", 0.1662, 0.3325, 0.0086], ["Ga", 0.3258, 0.6639, 0.0009], ["Ga", 0.3392, 0.1733, 0.9964], ["Ga", 0.4981, 0.5011, 0.9993], ["Ga", 0.6692, 0.8332, 0.9987], ["Ga", 0.5003, 0.9958, 0.9975], ["Ga", 0.6662, 0.3359, 0.0002], ["Ga", 0.8341, 0.6671, 0.0074], ["Ga", 0.8303, 0.161, 0.9998], ["N", 0.1617, 0.6678, 0.013], ["N", 0.3346, 0.0026, 0.0112], ["N", 0.1697, 0.1662, 0.0129], ["N", 0.3329, 0.501, 0.014], ["N", 0.4996, 0.8287, 0.012], ["N", 0.501, 0.3372, 0.0128], ["N", 0.6662, 0.6664, 0.013], ["N", 0.8349, 0.9977, 0.0126], ["N", 0.6652, 0.1663, 0.0119], ["N", 0.8351, 0.5003, 0.0139], ["N", 0.0015, 0.838, 0.0116], ["N", 0.9967, 0.33, 0.0135], ["Ga", 0.1661, 0.6675, 0.0519], ["Ga", 0.3344, 0.0009, 0.0507], ["Ga", 0.1677, 0.1641, 0.0525], ["Ga", 0.3355, 0.5022, 0.0532], ["Ga", 0.5005, 0.8338, 0.0514], ["Ga", 0.4995, 0.3332, 0.0516], ["Ga", 0.6648, 0.6669, 0.0526], ["Ga", 0.8337, 0.9994, 0.0516], ["Ga", 0.6656, 0.1658, 0.0513], ["Ga", 0.8331, 0.4982, 0.0531], ["Ga", 0.0028, 0.8362, 0.0521], ["Ga", 0.9974, 0.3326, 0.0531], ["N", 0.0, 0.5, 0.0648], ["N", 0.1667, 0.8333, 0.0648], ["N", 0.0, 0.0, 0.0648], ["N", 0.1667, 0.3333, 0.0648], ["N", 0.3333, 0.6667, 0.0648], ["N", 0.3333, 0.1667, 0.0648], ["N", 0.5, 0.5, 0.0648], ["N", 0.6667, 0.8333, 0.0648], ["N", 0.5, 0.0, 0.0648], ["N", 0.6667, 0.3333, 0.0648], ["N", 0.8333, 0.6667, 0.0648], ["N", 0.8333, 0.1667, 0.0648], ["Ga", 0.0, 0.5, 0.104], ["Ga", 0.1667, 0.8333, 0.104], ["Ga", 0.0, 0.0, 0.104], ["Ga", 0.1667, 0.3333, 0.104], ["Ga", 0.3333, 0.6667, 0.104], ["Ga", 0.3333, 0.1667, 0.104], ["Ga", 0.5, 0.5, 0.104], ["Ga", 0.6667, 0.8333, 0.104], ["Ga", 0.5, 0.0, 0.104], ["Ga", 0.6667, 0.3333, 0.104], ["Ga", 0.8333, 0.6667, 0.104], ["Ga", 0.8333, 0.1667, 0.104], ["N", 0.1667, 0.6667, 0.1168], ["N", 0.3333, 1.0, 0.1168], ["N", 0.1667, 0.1667, 0.1168], ["N", 0.3333, 0.5, 0.1168], ["N", 0.5, 0.8333, 0.1168], ["N", 0.5, 0.3333, 0.1168], ["N", 0.6667, 0.6667, 0.1168], ["N", 0.8333, 1.0, 0.1168], ["N", 0.6667, 0.1667, 0.1168], ["N", 0.8333, 0.5, 0.1168], ["N", 0.0, 0.8333, 0.1168], ["N", 1.0, 0.3333, 0.1168], ["Ga", 0.1667, 0.6667, 0.1559], ["Ga", 0.3333, 1.0, 0.1559], ["Ga", 0.1667, 0.1667, 0.1559], ["Ga", 0.3333, 0.5, 0.1559], ["Ga", 0.5, 0.8333, 0.1559], ["Ga", 0.5, 0.3333, 0.1559], ["Ga", 0.6667, 0.6667, 0.1559], ["Ga", 0.8333, 1.0, 0.1559], ["Ga", 0.6667, 0.1667, 0.1559], ["Ga", 0.8333, 0.5, 0.1559], ["Ga", 0.0, 0.8333, 0.1559], ["Ga", 1.0, 0.3333, 0.1559], ["N", 0.0, 0.5, 0.1687], ["N", 0.1667, 0.8333, 0.1687], ["N", 0.0, 0.0, 0.1687], ["N", 0.1667, 0.3333, 0.1687], ["N", 0.3333, 0.6667, 0.1687], ["N", 0.3333, 0.1667, 0.1687], ["N", 0.5, 0.5, 0.1687], ["N", 0.6667, 0.8333, 0.1687], ["N", 0.5, 0.0, 0.1687], ["N", 0.6667, 0.3333, 0.1687], ["N", 0.8333, 0.6667, 0.1687], ["N", 0.8333, 0.1667, 0.1687], ["Ga", 0.0, 0.5, 0.2079], ["Ga", 0.1667, 0.8333, 0.2079], ["Ga", 0.0, 0.0, 0.2079], ["Ga", 0.1667, 0.3333, 0.2079], ["Ga", 0.3333, 0.6667, 0.2079], ["Ga", 0.3333, 0.1667, 0.2079], ["Ga", 0.5, 0.5, 0.2079], ["Ga", 0.6667, 0.8333, 0.2079], ["Ga", 0.5, 0.0, 0.2079], ["Ga", 0.6667, 0.3333, 0.2079], ["Ga", 0.8333, 0.6667, 0.2079], ["Ga", 0.8333, 0.1667, 0.2079], ["N", 0.1667, 0.6667, 0.2207], ["N", 0.3333, 1.0, 0.2207], ["N", 0.1667, 0.1667, 0.2207], ["N", 0.3333, 0.5, 0.2207], ["N", 0.5, 0.8333, 0.2207], ["N", 0.5, 0.3333, 0.2207], ["N", 0.6667, 0.6667, 0.2207], ["N", 0.8333, 1.0, 0.2207], ["N", 0.6667, 0.1667, 0.2207], ["N", 0.8333, 0.5, 0.2207], ["N", 0.0, 0.8333, 0.2207], ["N", 1.0, 0.3333, 0.2207], ["H", 0.3333, 1.0, 0.2411], ["H", 0.1667, 0.1667, 0.2411], ["H", 0.3333, 0.5, 0.2411], ["H", 0.5, 0.8333, 0.2411], ["H", 0.6667, 0.6667, 0.2411], ["H", 0.6667, 0.1667, 0.2411], ["H", 0.8333, 0.5, 0.2411], ["H", 0.0, 0.8333, 0.2411], ["H", 1.0, 0.3333, 0.2411], ["Nd", 0.9542, 0.3197, 0.87], ["Nd", 0.5797, 0.2489, 0.7514], ["O", 0.9454, 0.5009, 0.9011], ["N", 0.0039, 0.1686, 0.5871], ["O", 0.8299, 0.1457, 0.9634], ["Nd", 0.2756, 0.7971, 0.6176], ["O", 0.3505, 0.492, 0.9144], ["O", 0.1574, 0.831, 0.9611], ["O", 0.7289, 0.1811, 0.7355], ["Nd", 0.8772, 0.5358, 0.6262], ["O", 0.4932, 0.9679, 0.9614], ["O", 0.401, 0.4639, 0.7978], ["N", 0.4218, 0.7115, 0.7601], ["Nd", 0.1986, 0.2706, 0.9366], ["Nd", 0.0811, 0.7516, 0.6877], ["O", 0.6381, 0.4696, 0.6371], ["O", 0.35, 0.8018, 0.6616], ["O", 0.4602, 0.9923, 0.846], ["O", 0.1491, 0.3031, 0.8568], ["Nd", 0.1177, 0.6431, 0.936], ["O", 0.1455, 0.8694, 0.8583], ["O", 0.9641, 0.8433, 0.7107], ["N", 0.4212, 0.4168, 0.6001], ["Nd", 0.1432, 0.2875, 0.8087], ["O", 0.2853, 0.6306, 0.9648], ["O", 0.6833, 0.8264, 0.9618], ["O", 0.242, 0.4495, 0.7115], ["O", 0.4976, 0.9962, 0.6], ["Nd", 0.246, 0.7847, 0.7536], ["Nd", 0.964, 0.5245, 0.8071], ["Nd", 0.3042, 0.0233, 0.8159], ["Nd", 0.6886, 0.1299, 0.8135], ["O", 0.4393, 0.2506, 0.8374], ["Nd", 0.8086, 0.296, 0.9368], ["Nd", 0.3722, 0.4444, 0.7477], ["Nd", 0.826, 0.9508, 0.6837], ["O", 0.7466, 0.1218, 0.8605], ["O", 0.3704, 0.6594, 0.6003], ["Nd", 0.8577, 0.6489, 0.7464], ["N", 0.2837, 0.2013, 0.9002], ["Nd", 0.8372, 0.6113, 0.874], ["N", 0.2224, 0.0013, 0.5932], ["Nd", 0.4299, 0.6862, 0.8067], ["O", 0.8672, 0.8963, 0.8878], ["O", 0.0426, 0.6111, 0.7296], ["Nd", 0.383, 0.4281, 0.8741], ["O", 0.7064, 0.8742, 0.5993], ["Nd", 0.8525, 0.9882, 0.9339], ["N", 0.0348, 0.7663, 0.7804], ["Nd", 0.5746, 0.2206, 0.8706], ["Nd", 0.1059, 0.0554, 0.8698], ["O", 0.832, 0.6911, 0.6009], ["N", 0.9908, 0.1415, 0.7096], ["O", 0.5948, 0.879, 0.706], ["N", 0.7422, 0.4365, 0.7805], ["Nd", 0.6121, 0.4565, 0.8156], ["Nd", 0.2045, 0.4195, 0.6144], ["Nd", 0.4671, 0.709, 0.9389], ["Nd", 0.725, 0.084, 0.6145], ["O", 0.9812, 0.4684, 0.9643], ["O", 0.0331, 0.0563, 0.6558], ["Nd", 0.5396, 0.3919, 0.9354], ["Nd", 0.638, 0.4687, 0.6825], ["O", 0.6884, 0.3725, 0.9642], ["O", 0.9689, 0.2171, 0.9117], ["Nd", 0.4805, 0.2534, 0.6201], ["O", 0.6115, 0.4634, 0.8876], ["O", 0.5982, 0.4805, 0.7299], ["O", 0.4902, 0.528, 0.9635], ["Nd", 0.6928, 0.8728, 0.8577], ["O", 0.7016, 0.0449, 0.6576], ["N", 0.7931, 0.433, 0.8443], ["O", 0.0714, 0.7782, 0.6397], ["N", 0.4812, 0.057, 0.7826], ["O", 0.3237, 0.7908, 0.9109], ["O", 0.4686, 0.6949, 0.8586], ["Nd", 0.3563, 0.0198, 0.9359], ["O", 0.2949, 0.4463, 0.6563], ["Nd", 0.0129, 0.9324, 0.6177], ["O", 0.4833, 0.2142, 0.6681], ["Nd", 0.0695, 0.0484, 0.7426], ["O", 0.6092, 0.6705, 0.6685], ["N", 0.3494, 0.2022, 0.9594], ["Nd", 0.297, 0.781, 0.8646], ["O", 0.5803, 0.2013, 0.9153], ["O", 0.7465, 0.6914, 0.836], ["O", 0.8674, 0.5426, 0.6755], ["Nd", 0.6389, 0.9189, 0.751], ["Nd", 0.5878, 0.6377, 0.6198], ["O", 0.8281, 0.8763, 0.7598], ["Nd", 0.4057, 0.6501, 0.6854], ["N", 0.1002, 0.0627, 0.8168], ["Nd", 0.2076, 0.2415, 0.6845], ["O", 0.3021, 0.8964, 0.7134], ["O", 0.9381, 0.2999, 0.8145], ["O", 0.2129, 0.6415, 0.8213], ["N", 0.0619, 0.5261, 0.6033], ["O", 0.6967, 0.3055, 0.601], ["Nd", 0.502, 0.0148, 0.6848], ["O", 0.2943, 0.2159, 0.7281], ["Nd", 0.9016, 0.8594, 0.8031], ["Nd", 0.9902, 0.3317, 0.7291], ["O", 0.6775, 0.9138, 0.8109], ["O", 0.1088, 0.2831, 0.7612], ["O", 0.0272, 0.0415, 0.9612]]}, "structure_after_r2scan": {"lattice_angstrom": [[9.567, 5.524, 0.0], [-9.567, 5.524, 0.0], [0.0, 0.0, 49.966]], "sites_fractional": [["Ga", 0.0156, 0.5134, 0.5663], ["Ga", 0.1719, 0.8581, 0.5616], ["Ga", 0.0025, 0.0209, 0.5606], ["Ga", 0.1498, 0.3136, 0.5585], ["Ga", 0.3397, 0.6655, 0.5628], ["Ga", 0.3204, 0.1439, 0.5628], ["Ga", 0.4785, 0.4731, 0.5649], ["Ga", 0.6701, 0.8346, 0.5625], ["Ga", 0.502, 0.9979, 0.562], ["Ga", 0.6805, 0.3296, 0.5637], ["Ga", 0.8301, 0.6701, 0.5637], ["Ga", 0.8599, 0.1722, 0.5594], ["N", 0.1764, 0.6831, 0.5511], ["N", 0.3446, 0.0003, 0.5461], ["N", 0.1749, 0.1654, 0.5459], ["N", 0.3231, 0.4909, 0.5495], ["N", 0.5033, 0.8318, 0.5494], ["N", 0.5013, 0.3181, 0.5516], ["N", 0.655, 0.6559, 0.5516], ["N", 0.8293, 0.9942, 0.5463], ["N", 0.6785, 0.1628, 0.5504], ["N", 0.8402, 0.5057, 0.5516], ["N", 0.9952, 0.8402, 0.5501], ["N", 0.0043, 0.3488, 0.5467], ["Ga", 0.1681, 0.6691, 0.5111], ["Ga", 0.3349, 0.0003, 0.5085], ["Ga", 0.1683, 0.1664, 0.508], ["Ga", 0.3324, 0.4993, 0.5101], ["Ga", 0.5005, 0.8334, 0.5102], ["Ga", 0.5, 0.3304, 0.5112], ["Ga", 0.6646, 0.6648, 0.5111], ["Ga", 0.8322, 0.9985, 0.5084], ["Ga", 0.6679, 0.1658, 0.5104], ["Ga", 0.8352, 0.501, 0.5112], ["Ga", 0.9988, 0.834, 0.5102], ["Ga", 0.0004, 0.3365, 0.5086], ["N", 0.0, 0.5, 0.4967], ["N", 0.1667, 0.8333, 0.4967], ["N", 0.0, 0.0, 0.4967], ["N", 0.1667, 0.3333, 0.4967], ["N", 0.3333, 0.6667, 0.4967], ["N", 0.3333, 0.1667, 0.4967], ["N", 0.5, 0.5, 0.4967], ["N", 0.6667, 0.8333, 0.4967], ["N", 0.5, 0.0, 0.4967], ["N", 0.6667, 0.3333, 0.4967], ["N", 0.8333, 0.6667, 0.4967], ["N", 0.8333, 0.1667, 0.4967], ["Ga", 0.0, 0.5, 0.4576], ["Ga", 0.1667, 0.8333, 0.4576], ["Ga", 0.0, 0.0, 0.4576], ["Ga", 0.1667, 0.3333, 0.4576], ["Ga", 0.3333, 0.6667, 0.4576], ["Ga", 0.3333, 0.1667, 0.4576], ["Ga", 0.5, 0.5, 0.4576], ["Ga", 0.6667, 0.8333, 0.4576], ["Ga", 0.5, 0.0, 0.4576], ["Ga", 0.6667, 0.3333, 0.4576], ["Ga", 0.8333, 0.6667, 0.4576], ["Ga", 0.8333, 0.1667, 0.4576], ["N", 0.1667, 0.6667, 0.4448], ["N", 0.3333, 1.0, 0.4448], ["N", 0.1667, 0.1667, 0.4448], ["N", 0.3333, 0.5, 0.4448], ["N", 0.5, 0.8333, 0.4448], ["N", 0.5, 0.3333, 0.4448], ["N", 0.6667, 0.6667, 0.4448], ["N", 0.8333, 1.0, 0.4448], ["N", 0.6667, 0.1667, 0.4448], ["N", 0.8333, 0.5, 0.4448], ["N", 0.0, 0.8333, 0.4448], ["N", 1.0, 0.3333, 0.4448], ["Ga", 0.1667, 0.6667, 0.4056], ["Ga", 0.3333, 1.0, 0.4056], ["Ga", 0.1667, 0.1667, 0.4056], ["Ga", 0.3333, 0.5, 0.4056], ["Ga", 0.5, 0.8333, 0.4056], ["Ga", 0.5, 0.3333, 0.4056], ["Ga", 0.6667, 0.6667, 0.4056], ["Ga", 0.8333, 1.0, 0.4056], ["Ga", 0.6667, 0.1667, 0.4056], ["Ga", 0.8333, 0.5, 0.4056], ["Ga", 0.0, 0.8333, 0.4056], ["Ga", 1.0, 0.3333, 0.4056], ["N", 0.0, 0.5, 0.3928], ["N", 0.1667, 0.8333, 0.3928], ["N", 0.0, 0.0, 0.3928], ["N", 0.1667, 0.3333, 0.3928], ["N", 0.3333, 0.6667, 0.3928], ["N", 0.3333, 0.1667, 0.3928], ["N", 0.5, 0.5, 0.3928], ["N", 0.6667, 0.8333, 0.3928], ["N", 0.5, 0.0, 0.3928], ["N", 0.6667, 0.3333, 0.3928], ["N", 0.8333, 0.6667, 0.3928], ["N", 0.8333, 0.1667, 0.3928], ["Ga", 0.0, 0.5, 0.3536], ["Ga", 0.1667, 0.8333, 0.3536], ["Ga", 0.0, 0.0, 0.3536], ["Ga", 0.1667, 0.3333, 0.3536], ["Ga", 0.3333, 0.6667, 0.3536], ["Ga", 0.3333, 0.1667, 0.3536], ["Ga", 0.5, 0.5, 0.3536], ["Ga", 0.6667, 0.8333, 0.3536], ["Ga", 0.5, 0.0, 0.3536], ["Ga", 0.6667, 0.3333, 0.3536], ["Ga", 0.8333, 0.6667, 0.3536], ["Ga", 0.8333, 0.1667, 0.3536], ["N", 0.1667, 0.6667, 0.3408], ["N", 0.3333, 1.0, 0.3408], ["N", 0.1667, 0.1667, 0.3408], ["N", 0.3333, 0.5, 0.3408], ["N", 0.5, 0.8333, 0.3408], ["N", 0.5, 0.3333, 0.3408], ["N", 0.6667, 0.6667, 0.3408], ["N", 0.8333, 1.0, 0.3408], ["N", 0.6667, 0.1667, 0.3408], ["N", 0.8333, 0.5, 0.3408], ["N", 0.0, 0.8333, 0.3408], ["N", 1.0, 0.3333, 0.3408], ["H", 0.3333, 1.0, 0.3204], ["H", 0.1667, 0.1667, 0.3204], ["H", 0.3333, 0.5, 0.3204], ["H", 0.5, 0.8333, 0.3204], ["H", 0.6667, 0.6667, 0.3204], ["H", 0.6667, 0.1667, 0.3204], ["H", 0.8333, 0.5, 0.3204], ["H", 0.0, 0.8333, 0.3204], ["H", 1.0, 0.3333, 0.3204], ["Ga", 0.9978, 0.498, 0.9997], ["Ga", 0.1681, 0.8366, 0.9969], ["Ga", 0.9992, 0.004, 0.9968], ["Ga", 0.1658, 0.3336, 0.0073], ["Ga", 0.3255, 0.6644, 0.9996], ["Ga", 0.3375, 0.1715, 0.9951], ["Ga", 0.5005, 0.5016, 0.999], ["Ga", 0.6637, 0.8326, 0.9972], ["Ga", 0.499, 0.9985, 0.9978], ["Ga", 0.6653, 0.3364, 0.9994], ["Ga", 0.8329, 0.6671, 0.0064], ["Ga", 0.8285, 0.1619, 0.9993], ["N", 0.1618, 0.6679, 0.0124], ["N", 0.3321, 0.0023, 0.0112], ["N", 0.1668, 0.1655, 0.0119], ["N", 0.3334, 0.5016, 0.0132], ["N", 0.497, 0.8294, 0.0118], ["N", 0.4989, 0.3355, 0.0124], ["N", 0.6664, 0.6691, 0.0128], ["N", 0.8312, 0.9964, 0.0119], ["N", 0.6651, 0.168, 0.0121], ["N", 0.834, 0.5008, 0.0137], ["N", 0.0012, 0.8378, 0.0111], ["N", 0.9964, 0.3308, 0.0132], ["Ga", 0.1663, 0.6678, 0.0514], ["Ga", 0.3338, 0.0009, 0.0504], ["Ga", 0.1675, 0.1642, 0.0517], ["Ga", 0.3354, 0.5023, 0.0526], ["Ga", 0.5001, 0.8337, 0.051], ["Ga", 0.4992, 0.3327, 0.0511], ["Ga", 0.665, 0.6676, 0.0522], ["Ga", 0.8329, 0.9989, 0.051], ["Ga", 0.6656, 0.1663, 0.0512], ["Ga", 0.833, 0.4983, 0.0527], ["Ga", 0.0028, 0.8361, 0.0516], ["Ga", 0.9974, 0.3326, 0.0526], ["N", 0.0, 0.5, 0.0648], ["N", 0.1667, 0.8333, 0.0648], ["N", 0.0, 0.0, 0.0648], ["N", 0.1667, 0.3333, 0.0648], ["N", 0.3333, 0.6667, 0.0648], ["N", 0.3333, 0.1667, 0.0648], ["N", 0.5, 0.5, 0.0648], ["N", 0.6667, 0.8333, 0.0648], ["N", 0.5, 0.0, 0.0648], ["N", 0.6667, 0.3333, 0.0648], ["N", 0.8333, 0.6667, 0.0648], ["N", 0.8333, 0.1667, 0.0648], ["Ga", 0.0, 0.5, 0.104], ["Ga", 0.1667, 0.8333, 0.104], ["Ga", 0.0, 0.0, 0.104], ["Ga", 0.1667, 0.3333, 0.104], ["Ga", 0.3333, 0.6667, 0.104], ["Ga", 0.3333, 0.1667, 0.104], ["Ga", 0.5, 0.5, 0.104], ["Ga", 0.6667, 0.8333, 0.104], ["Ga", 0.5, 0.0, 0.104], ["Ga", 0.6667, 0.3333, 0.104], ["Ga", 0.8333, 0.6667, 0.104], ["Ga", 0.8333, 0.1667, 0.104], ["N", 0.1667, 0.6667, 0.1168], ["N", 0.3333, 1.0, 0.1168], ["N", 0.1667, 0.1667, 0.1168], ["N", 0.3333, 0.5, 0.1168], ["N", 0.5, 0.8333, 0.1168], ["N", 0.5, 0.3333, 0.1168], ["N", 0.6667, 0.6667, 0.1168], ["N", 0.8333, 1.0, 0.1168], ["N", 0.6667, 0.1667, 0.1168], ["N", 0.8333, 0.5, 0.1168], ["N", 0.0, 0.8333, 0.1168], ["N", 1.0, 0.3333, 0.1168], ["Ga", 0.1667, 0.6667, 0.1559], ["Ga", 0.3333, 1.0, 0.1559], ["Ga", 0.1667, 0.1667, 0.1559], ["Ga", 0.3333, 0.5, 0.1559], ["Ga", 0.5, 0.8333, 0.1559], ["Ga", 0.5, 0.3333, 0.1559], ["Ga", 0.6667, 0.6667, 0.1559], ["Ga", 0.8333, 1.0, 0.1559], ["Ga", 0.6667, 0.1667, 0.1559], ["Ga", 0.8333, 0.5, 0.1559], ["Ga", 0.0, 0.8333, 0.1559], ["Ga", 1.0, 0.3333, 0.1559], ["N", 0.0, 0.5, 0.1687], ["N", 0.1667, 0.8333, 0.1687], ["N", 0.0, 0.0, 0.1687], ["N", 0.1667, 0.3333, 0.1687], ["N", 0.3333, 0.6667, 0.1687], ["N", 0.3333, 0.1667, 0.1687], ["N", 0.5, 0.5, 0.1687], ["N", 0.6667, 0.8333, 0.1687], ["N", 0.5, 0.0, 0.1687], ["N", 0.6667, 0.3333, 0.1687], ["N", 0.8333, 0.6667, 0.1687], ["N", 0.8333, 0.1667, 0.1687], ["Ga", 0.0, 0.5, 0.2079], ["Ga", 0.1667, 0.8333, 0.2079], ["Ga", 0.0, 0.0, 0.2079], ["Ga", 0.1667, 0.3333, 0.2079], ["Ga", 0.3333, 0.6667, 0.2079], ["Ga", 0.3333, 0.1667, 0.2079], ["Ga", 0.5, 0.5, 0.2079], ["Ga", 0.6667, 0.8333, 0.2079], ["Ga", 0.5, 0.0, 0.2079], ["Ga", 0.6667, 0.3333, 0.2079], ["Ga", 0.8333, 0.6667, 0.2079], ["Ga", 0.8333, 0.1667, 0.2079], ["N", 0.1667, 0.6667, 0.2207], ["N", 0.3333, 1.0, 0.2207], ["N", 0.1667, 0.1667, 0.2207], ["N", 0.3333, 0.5, 0.2207], ["N", 0.5, 0.8333, 0.2207], ["N", 0.5, 0.3333, 0.2207], ["N", 0.6667, 0.6667, 0.2207], ["N", 0.8333, 1.0, 0.2207], ["N", 0.6667, 0.1667, 0.2207], ["N", 0.8333, 0.5, 0.2207], ["N", 0.0, 0.8333, 0.2207], ["N", 1.0, 0.3333, 0.2207], ["H", 0.3333, 1.0, 0.2411], ["H", 0.1667, 0.1667, 0.2411], ["H", 0.3333, 0.5, 0.2411], ["H", 0.5, 0.8333, 0.2411], ["H", 0.6667, 0.6667, 0.2411], ["H", 0.6667, 0.1667, 0.2411], ["H", 0.8333, 0.5, 0.2411], ["H", 0.0, 0.8333, 0.2411], ["H", 1.0, 0.3333, 0.2411], ["Nd", 0.9452, 0.3155, 0.8705], ["Nd", 0.6099, 0.2726, 0.7533], ["O", 0.9395, 0.491, 0.9017], ["N", 0.001, 0.171, 0.5875], ["O", 0.8273, 0.15, 0.9631], ["Nd", 0.2696, 0.7932, 0.6177], ["O", 0.354, 0.4536, 0.9167], ["O", 0.1616, 0.8313, 0.9599], ["O", 0.7452, 0.1664, 0.7507], ["Nd", 0.8762, 0.5415, 0.6269], ["O", 0.4948, 0.9837, 0.9619], ["O", 0.3913, 0.4497, 0.7974], ["N", 0.4165, 0.7051, 0.7598], ["Nd", 0.1825, 0.2334, 0.9345], ["Nd", 0.0682, 0.7384, 0.6877], ["O", 0.6398, 0.4724, 0.636], ["O", 0.3485, 0.7959, 0.66], ["O", 0.4162, 0.9949, 0.8518], ["O", 0.1492, 0.3397, 0.8558], ["Nd", 0.1188, 0.6438, 0.9356], ["O", 0.0855, 0.807, 0.8635], ["O", 0.959, 0.8374, 0.7087], ["N", 0.4168, 0.4168, 0.6009], ["Nd", 0.1425, 0.2823, 0.81], ["O", 0.2843, 0.6265, 0.9636], ["O", 0.6617, 0.8241, 0.9601], ["O", 0.2333, 0.4522, 0.7138], ["O", 0.4922, 0.9962, 0.6001], ["Nd", 0.227, 0.7533, 0.751], ["Nd", 0.9681, 0.5321, 0.8074], ["Nd", 0.3193, 0.0556, 0.818], ["Nd", 0.7126, 0.1448, 0.8071], ["O", 0.4383, 0.2683, 0.8412], ["Nd", 0.8085, 0.3021, 0.9365], ["Nd", 0.3605, 0.4235, 0.7468], ["Nd", 0.8111, 0.9459, 0.6834], ["O", 0.7399, 0.1201, 0.8542], ["O", 0.3681, 0.6606, 0.6004], ["Nd", 0.8578, 0.649, 0.7464], ["N", 0.25, 0.1617, 0.8977], ["Nd", 0.835, 0.5996, 0.8732], ["N", 0.2162, 0.999, 0.5932], ["Nd", 0.4209, 0.6721, 0.8059], ["O", 0.8428, 0.8944, 0.8885], ["O", 0.0269, 0.5909, 0.7291], ["Nd", 0.3598, 0.3766, 0.8742], ["O", 0.7, 0.8691, 0.5998], ["Nd", 0.8328, 0.9884, 0.9336], ["N", 0.0412, 0.7665, 0.7786], ["Nd", 0.5822, 0.2198, 0.8691], ["Nd", 0.0695, 0.0006, 0.8698], ["O", 0.8328, 0.6956, 0.6014], ["N", 0.9632, 0.1335, 0.7111], ["O", 0.5907, 0.8809, 0.7062], ["N", 0.7579, 0.4611, 0.7799], ["Nd", 0.6141, 0.4523, 0.815], ["Nd", 0.2039, 0.4277, 0.6143], ["Nd", 0.4553, 0.6749, 0.9363], ["Nd", 0.7175, 0.0748, 0.6146], ["O", 0.9794, 0.4723, 0.9638], ["O", 0.0128, 0.0512, 0.6554], ["Nd", 0.5327, 0.3812, 0.9343], ["Nd", 0.629, 0.458, 0.6815], ["O", 0.6843, 0.373, 0.9637], ["O", 0.9375, 0.2082, 0.9105], ["Nd", 0.4912, 0.2576, 0.6202], ["O", 0.6057, 0.4497, 0.888], ["O", 0.5842, 0.4586, 0.7291], ["O", 0.5069, 0.5294, 0.9633], ["Nd", 0.6922, 0.8757, 0.8524], ["O", 0.691, 0.0334, 0.6573], ["N", 0.7939, 0.4259, 0.8433], ["O", 0.0679, 0.775, 0.6406], ["N", 0.5021, 0.135, 0.7892], ["O", 0.3199, 0.7691, 0.9103], ["O", 0.4705, 0.7223, 0.8551], ["Nd", 0.3637, 0.0138, 0.9337], ["O", 0.2703, 0.4535, 0.6569], ["Nd", 0.0117, 0.9272, 0.619], ["O", 0.5025, 0.2118, 0.6659], ["Nd", 0.0633, 0.0371, 0.7388], ["O", 0.5907, 0.654, 0.669], ["N", 0.3418, 0.1898, 0.9578], ["Nd", 0.285, 0.7707, 0.8634], ["O", 0.5809, 0.1966, 0.9142], ["O", 0.7482, 0.6907, 0.8335], ["O", 0.8578, 0.5377, 0.6746], ["Nd", 0.6426, 0.8998, 0.7519], ["Nd", 0.5842, 0.6356, 0.621], ["O", 0.8263, 0.8549, 0.7593], ["Nd", 0.3946, 0.6467, 0.6866], ["N", 0.0871, 0.0549, 0.8218], ["Nd", 0.1705, 0.2477, 0.6841], ["O", 0.2892, 0.8686, 0.7118], ["O", 0.9506, 0.3144, 0.8058], ["O", 0.2145, 0.6508, 0.8201], ["N", 0.0623, 0.5349, 0.6036], ["O", 0.702, 0.3067, 0.601], ["Nd", 0.4901, 0.9987, 0.6829], ["O", 0.2703, 0.2071, 0.7203], ["Nd", 0.913, 0.8496, 0.8019], ["Nd", 0.9846, 0.3154, 0.7373], ["O", 0.6583, 0.9105, 0.8053], ["O", 0.1217, 0.2596, 0.7626], ["O", 0.009, 0.0271, 0.9601]]}, "definitions": "The barrier for holes is the channel's valence edge less the insulator's, and that for electrons is the insulator's conduction edge less the channel's. By our own rule, the glass's valence edge passes over one filled level for every 20 anions, which in oxides usually puts it 0.2 to 0.7 eV under the highest, and with nitrogen can put it further. Its conduction edge passes over up to as many empty levels that are spread over fewer than ten atoms.", "notes_on_the_results": {"caveats": ["Half or more of this design's stacks partly crystallised, so its mean barriers aren't those of a wholly amorphous insulator."]}, "run_times": ["r²SCAN and HSE06 on the channel's crystal in our DFT code (4 atoms): 11 s on 16 vCPUs (Intel Xeon).", "melt, quench and vibrations of the glass with PET-MAD, 6 runs (97 atoms): 1,545 to 2,560 s each on 4 vCPUs (AMD EPYC).", "r²SCAN relaxation of the glass in our DFT code, 6 runs (97 atoms): 160 to 1,041 s each on 16 vCPUs (AMD EPYC, Intel Xeon).", "levels of the glass in our DFT code, once with HSE06 and twice with dielectric-dependent PBE0, 6 runs (97 atoms): 299 to 508 s each on 16 vCPUs (AMD EPYC).", "melt and quench of the insulator on the channel with PET-MAD, 10 runs (273 atoms): 1,044 to 17,045 s each on 16 vCPUs (AMD EPYC, Intel Xeon).", "r²SCAN relaxation of the stack in our DFT code, 10 runs (363 atoms): 685 to 1,256 s each on 16 vCPUs (AMD EPYC, Intel Xeon)."]}